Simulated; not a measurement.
{"formula": "Hf2ZrAu", "space_group": "P4/mmm", "property": "Bader charges", "method": {"name": "r²SCAN, with Bader's analysis of the density", "program": "our DFT code", "known_error": "In our tests on over 100 crystals, our DFT code's and VASP's mean charges of an element differed by 0.01 e in the median, and by about 0.3 e at most, in perchlorates, where our DFT code's match a calculation with all the electrons."}, "notes": ["A Bader charge is not an oxidation state: in a salt it's usually smaller, and in an alloy it also counts how the atoms share the space.", "Our own script averages the atoms' charges, and gives any maximum of the density on a bond between two like atoms of a non-metal or metalloid to those atoms.", "Electrons between the atoms, as in an electride, count as an atom's unless the density has a maximum there.", "The values leave out spin–orbit coupling."], "structure": {"cell": {"a": 3.22, "c": 8.096}, "sites": [["Hf", "2g", 0, 0, 0.2671], ["Zr", "1c", 0.5, 0.5, 0], ["Au", "1d", 0.5, 0.5, 0.5]], "relaxed_in": "r²SCAN", "starting_structure": "a calculated one from the Alexandria database"}, "values": {"mean_charges_e": {"Hf": 0.48, "Zr": 0.58, "Au": -1.54}, "mean_basin_volumes_Å3": {"Hf": 20.1, "Zr": 19.0, "Au": 24.6}}, "ground_state": {"method": "r²SCAN", "program": "our DFT code", "energy_above_hull_meV_per_atom": 62, "magnetic_order": "none"}, "run_times": {"this_property": ["Our DFT code, r²SCAN single point with Bader charges (4 atoms, 2,560 k-points): 29 s on 4 vCPUs (AMD EPYC)."]}}